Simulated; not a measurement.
{"series": "A free film of Hf0.5Zr0.5O2 with faces that come from the fluorite cube's {110}, 8 layers of cations thick, at its crystal's own lattice, with 5 × (H2O taken up) on each face of the cell", "what_changes": "the phase and its face", "about": "These values are gathered from the members' own records, and the series may have further members that aren't given here. A pair of members is compared in the methods that have both. The methods disagree on it if two put it in opposite orders, each by more than any stated margin, and it's otherwise too close to tell if one is within that margin. Signs are counted likewise. A percentage is null where the mean size is within the margin. Agreement between methods doesn't show that they're right.", "quantities": [{"quantity": "the mean surface energy of its two faces, against free H2O at 0 K, in J/m²", "methods_and_checks": ["Single points, in VASP unless another code is named, on r²SCAN+rVV10 structures that the learned potential PET-MAD searched, at 0 K with static nuclei. One-shot HSE06 is HSE06's energy and levels on r²SCAN+rVV10's orbitals, without self-consistency. r²SCAN+rVV10's adsorption energies of water, with no vibrations, against 10 heats measured on oxides' powders: 39% off on average (our mark is 25%), and 10 are too large in size; the changes between them are 59% off (mark 50%), and 26 of 33 go the right way. This missed our marks. r²SCAN+rVV10's adsorption energies of water and ammonia, with no vibrations, against 6 from thermal desorption off single faces of TiO2 and MgO: 24% off on average (our mark is 25%), and 5 are too large in size; the changes between them are 40% off (mark 50%), and 6 of 6 go the right way. This met our marks. r²SCAN+rVV10's surface energies with water, against 7 measured on powders: 62% off on average (our mark is 25%), and 0 are too large in size; the changes between them are 92% off (mark 50%), and 13 of 17 go the right way. This missed our marks. A search with twice the effort, from another seed, found a lower form, by over 0.02 J/m², in 3 of 34 films with an ending or moved ions that keep their phase. The largest gain was 0.09 J/m², or 8% of their mean surface energy. The records give the forms so found, but a film with no such start may have missed as much."], "members": [{"member": "monoclinic (P2₁/c), (-101)", "note": "It lies on another cut of the crystal than the one that breaks the fewest bonds, on which it ended higher or left its phase. Its cut leaves part of a rumpled layer on each face, so each of its layers here joins parts of two. Like films may lie on either cut, and a difference between them can be mainly due to that. The bare film that its change counts from lies on another cut of the crystal, so that change includes rearranging the film from one cut to the other. Some of its molecules are on no cation, and its levels depend on how those are turned, so they aren't compared.", "r²SCAN+rVV10": -0.973, "r²SCAN": -0.904, "PBEsol": -1.016, "LDA": -1.655, "one-shot HSE06": -0.66}, {"member": "monoclinic (P2₁/c), (011)", "note": "Some of its molecules are on no cation, and its levels depend on how those are turned, so they aren't compared.", "r²SCAN+rVV10": -0.844, "r²SCAN": -0.796, "PBEsol": -0.897, "LDA": -1.463, "one-shot HSE06": -0.59}, {"member": "monoclinic (P2₁/c), (110)", "note": "Some of its molecules are on no cation, and its levels depend on how those are turned, so they aren't compared.", "r²SCAN+rVV10": -0.907, "r²SCAN": -0.855, "PBEsol": -0.948, "LDA": -1.492, "one-shot HSE06": -0.641}, {"member": "polar orthorhombic (Pca2₁), (011)", "note": "Its faces have over 11 μC/cm² of uncancelled charge. The bare film that its change counts from is only metastable, 0.35 J/m² over one that has left the phase, in r²SCAN+rVV10. Some of its molecules are on no cation, and its levels depend on how those are turned, so they aren't compared."}, {"member": "polar orthorhombic (Pca2₁), (101)", "note": "Its faces have over 11 μC/cm² of uncancelled charge. The bare film that its change counts from is only metastable, 0.21 J/m² over one that has left the phase, in r²SCAN+rVV10. Some of its molecules are on no cation, and its levels depend on how those are turned, so they aren't compared."}, {"member": "polar orthorhombic (Pca2₁), (110)", "note": "Some of its molecules are on no cation, and its levels depend on how those are turned, so they aren't compared.", "r²SCAN+rVV10": -0.956, "r²SCAN": -0.907, "PBEsol": -1.016, "LDA": -1.611, "one-shot HSE06": -0.693}, {"member": "tetragonal (P4₂/nmc), (100)", "note": "A film that we count as having left this phase is 0.02 J/m² lower in r²SCAN+rVV10. The bare film that its change counts from is only metastable, 0.30 J/m² over one that has left the phase, in r²SCAN+rVV10. Some of its molecules are on no cation, and its levels depend on how those are turned, so they aren't compared.", "r²SCAN+rVV10": -0.822, "r²SCAN": -0.782, "PBEsol": -0.914, "LDA": -1.493, "one-shot HSE06": -0.584}, {"member": "tetragonal (P4₂/nmc), (112)", "note": "A film that we count as having left this phase is 0.27 J/m² lower in r²SCAN+rVV10. Any faces with which it leaves its phase are passed over, so its faces needn't be those that it has at other thicknesses. Some of its molecules are on no cation, and its levels depend on how those are turned, so they aren't compared.", "r²SCAN+rVV10": -0.873, "r²SCAN": -0.824, "PBEsol": -0.874, "LDA": -1.445, "one-shot HSE06": -0.566}], "agreement": {"margin": 0.02, "all methods": {"on_each_member's_sign": {"agree": 6, "disagree": 0}, "on_each_pair's_order": {"agree": 9, "disagree": 4, "too_close_to_tell": 2}}, "r²SCAN against r²SCAN+rVV10": {"on_each_member's_sign": {"agree": 6, "disagree": 0}, "on_each_pair's_order": {"agree": 13, "disagree": 0, "too_close_to_tell": 2}, "mean_difference": 0.0512, "mean_absolute_difference_as_percent_of_the_mean_size": 5.7, "mean_absolute_difference_in_changes_between_members_as_percent_of_their_mean_size": 14.0}, "PBEsol against r²SCAN+rVV10": {"on_each_member's_sign": {"agree": 6, "disagree": 0}, "on_each_pair's_order": {"agree": 11, "disagree": 2, "too_close_to_tell": 2}, "mean_difference": -0.0483, "mean_absolute_difference_as_percent_of_the_mean_size": 5.4, "mean_absolute_difference_in_changes_between_members_as_percent_of_their_mean_size": 46.4}, "LDA against r²SCAN+rVV10": {"on_each_member's_sign": {"agree": 6, "disagree": 0}, "on_each_pair's_order": {"agree": 10, "disagree": 2, "too_close_to_tell": 3}, "mean_difference": -0.631, "mean_absolute_difference_as_percent_of_the_mean_size": 70.4, "mean_absolute_difference_in_changes_between_members_as_percent_of_their_mean_size": 75.0}, "one-shot HSE06 against r²SCAN+rVV10": {"on_each_member's_sign": {"agree": 6, "disagree": 0}, "on_each_pair's_order": {"agree": 10, "disagree": 1, "too_close_to_tell": 4}, "mean_difference": 0.274, "mean_absolute_difference_as_percent_of_the_mean_size": 30.5, "mean_absolute_difference_in_changes_between_members_as_percent_of_their_mean_size": 47.7}}}, {"quantity": "the film's energy over the compound's usual crystal, against free H2O at 0 K, in meV per cation", "methods_and_checks": ["Single points, in VASP unless another code is named, on r²SCAN+rVV10 structures that the learned potential PET-MAD searched, at 0 K with static nuclei. One-shot HSE06 is HSE06's energy and levels on r²SCAN+rVV10's orbitals, without self-consistency. r²SCAN+rVV10's adsorption energies of water, with no vibrations, against 10 heats measured on oxides' powders: 39% off on average (our mark is 25%), and 10 are too large in size; the changes between them are 59% off (mark 50%), and 26 of 33 go the right way. This missed our marks. r²SCAN+rVV10's adsorption energies of water and ammonia, with no vibrations, against 6 from thermal desorption off single faces of TiO2 and MgO: 24% off on average (our mark is 25%), and 5 are too large in size; the changes between them are 40% off (mark 50%), and 6 of 6 go the right way. This met our marks. r²SCAN+rVV10's surface energies with water, against 7 measured on powders: 62% off on average (our mark is 25%), and 0 are too large in size; the changes between them are 92% off (mark 50%), and 13 of 17 go the right way. This missed our marks. A search with twice the effort, from another seed, found a lower form, by over 0.02 J/m², in 3 of 34 films with an ending or moved ions that keep their phase. The largest gain was 0.09 J/m², or 8% of their mean surface energy. The records give the forms so found, but a film with no such start may have missed as much."], "members": [{"member": "monoclinic (P2₁/c), (-101)", "note": "It lies on another cut of the crystal than the one that breaks the fewest bonds, on which it ended higher or left its phase. Its cut leaves part of a rumpled layer on each face, so each of its layers here joins parts of two. Like films may lie on either cut, and a difference between them can be mainly due to that. The bare film that its change counts from lies on another cut of the crystal, so that change includes rearranging the film from one cut to the other. Some of its molecules are on no cation, and its levels depend on how those are turned, so they aren't compared.", "r²SCAN+rVV10": -265.9, "r²SCAN": -247.2, "PBEsol": -277.8, "LDA": -452.3, "one-shot HSE06": -180.4}, {"member": "monoclinic (P2₁/c), (011)", "note": "Some of its molecules are on no cation, and its levels depend on how those are turned, so they aren't compared.", "r²SCAN+rVV10": -247.5, "r²SCAN": -233.4, "PBEsol": -263.0, "LDA": -429.2, "one-shot HSE06": -172.9}, {"member": "monoclinic (P2₁/c), (110)", "note": "Some of its molecules are on no cation, and its levels depend on how those are turned, so they aren't compared.", "r²SCAN+rVV10": -269.8, "r²SCAN": -254.6, "PBEsol": -282.3, "LDA": -444.4, "one-shot HSE06": -190.9}, {"member": "polar orthorhombic (Pca2₁), (011)", "note": "Its faces have over 11 μC/cm² of uncancelled charge. The bare film that its change counts from is only metastable, 0.35 J/m² over one that has left the phase, in r²SCAN+rVV10. Some of its molecules are on no cation, and its levels depend on how those are turned, so they aren't compared.", "r²SCAN+rVV10": -146.6, "r²SCAN": -122.7, "PBEsol": -165.2, "LDA": -344.3, "one-shot HSE06": -58.2}, {"member": "polar orthorhombic (Pca2₁), (101)", "note": "Its faces have over 11 μC/cm² of uncancelled charge. The bare film that its change counts from is only metastable, 0.21 J/m² over one that has left the phase, in r²SCAN+rVV10. Some of its molecules are on no cation, and its levels depend on how those are turned, so they aren't compared.", "r²SCAN+rVV10": -154.2, "r²SCAN": -129.9, "PBEsol": -163.0, "LDA": -335.6, "one-shot HSE06": -65.1}, {"member": "polar orthorhombic (Pca2₁), (110)", "note": "Some of its molecules are on no cation, and its levels depend on how those are turned, so they aren't compared.", "r²SCAN+rVV10": -235.3, "r²SCAN": -205.3, "PBEsol": -236.0, "LDA": -418.8, "one-shot HSE06": -132.2}, {"member": "tetragonal (P4₂/nmc), (100)", "note": "A film that we count as having left this phase is 0.02 J/m² lower in r²SCAN+rVV10. The bare film that its change counts from is only metastable, 0.30 J/m² over one that has left the phase, in r²SCAN+rVV10. Some of its molecules are on no cation, and its levels depend on how those are turned, so they aren't compared.", "r²SCAN+rVV10": -143.4, "r²SCAN": -112.6, "PBEsol": -157.7, "LDA": -347.4, "one-shot HSE06": -43.6}, {"member": "tetragonal (P4₂/nmc), (112)", "note": "A film that we count as having left this phase is 0.27 J/m² lower in r²SCAN+rVV10. Any faces with which it leaves its phase are passed over, so its faces needn't be those that it has at other thicknesses. Some of its molecules are on no cation, and its levels depend on how those are turned, so they aren't compared.", "r²SCAN+rVV10": -155.0, "r²SCAN": -121.6, "PBEsol": -143.5, "LDA": -328.9, "one-shot HSE06": -36.0}], "agreement": {"margin": 3.0, "all methods": {"on_each_member's_sign": {"agree": 8, "disagree": 0}, "on_each_pair's_order": {"agree": 21, "disagree": 6, "too_close_to_tell": 1}}, "r²SCAN against r²SCAN+rVV10": {"on_each_member's_sign": {"agree": 8, "disagree": 0}, "on_each_pair's_order": {"agree": 26, "disagree": 0, "too_close_to_tell": 2}, "mean_difference": 23.8, "mean_absolute_difference_as_percent_of_the_mean_size": 11.8, "mean_absolute_difference_in_changes_between_members_as_percent_of_their_mean_size": 13.4}, "PBEsol against r²SCAN+rVV10": {"on_each_member's_sign": {"agree": 8, "disagree": 0}, "on_each_pair's_order": {"agree": 24, "disagree": 2, "too_close_to_tell": 2}, "mean_difference": -8.85, "mean_absolute_difference_as_percent_of_the_mean_size": 5.8, "mean_absolute_difference_in_changes_between_members_as_percent_of_their_mean_size": 16.4}, "LDA against r²SCAN+rVV10": {"on_each_member's_sign": {"agree": 8, "disagree": 0}, "on_each_pair's_order": {"agree": 21, "disagree": 6, "too_close_to_tell": 1}, "mean_difference": -185.0, "mean_absolute_difference_as_percent_of_the_mean_size": 91.7, "mean_absolute_difference_in_changes_between_members_as_percent_of_their_mean_size": 18.6}, "one-shot HSE06 against r²SCAN+rVV10": {"on_each_member's_sign": {"agree": 8, "disagree": 0}, "on_each_pair's_order": {"agree": 25, "disagree": 2, "too_close_to_tell": 1}, "mean_difference": 92.3, "mean_absolute_difference_as_percent_of_the_mean_size": 45.6, "mean_absolute_difference_in_changes_between_members_as_percent_of_their_mean_size": 25.8}}}, {"quantity": "the energy of the change from the bare film, against free H2O at 0 K, in eV for each (H2O taken up)", "methods_and_checks": ["Single points, in VASP unless another code is named, on r²SCAN+rVV10 structures that the learned potential PET-MAD searched, at 0 K with static nuclei. One-shot HSE06 is HSE06's energy and levels on r²SCAN+rVV10's orbitals, without self-consistency. r²SCAN+rVV10's adsorption energies of water, with no vibrations, against 10 heats measured on oxides' powders: 39% off on average (our mark is 25%), and 10 are too large in size; the changes between them are 59% off (mark 50%), and 26 of 33 go the right way. This missed our marks. r²SCAN+rVV10's adsorption energies of water and ammonia, with no vibrations, against 6 from thermal desorption off single faces of TiO2 and MgO: 24% off on average (our mark is 25%), and 5 are too large in size; the changes between them are 40% off (mark 50%), and 6 of 6 go the right way. This met our marks. r²SCAN+rVV10's surface energies with water, against 7 measured on powders: 62% off on average (our mark is 25%), and 0 are too large in size; the changes between them are 92% off (mark 50%), and 13 of 17 go the right way. This missed our marks. A search with twice the effort, from another seed, found a lower form, by over 0.02 J/m², in 3 of 34 films with an ending or moved ions that keep their phase. The largest gain was 0.09 J/m², or 8% of their mean surface energy. The records give the forms so found, but a film with no such start may have missed as much."], "members": [{"member": "monoclinic (P2₁/c), (-101)", "note": "It lies on another cut of the crystal than the one that breaks the fewest bonds, on which it ended higher or left its phase. Its cut leaves part of a rumpled layer on each face, so each of its layers here joins parts of two. Like films may lie on either cut, and a difference between them can be mainly due to that. The bare film that its change counts from lies on another cut of the crystal, so that change includes rearranging the film from one cut to the other. Some of its molecules are on no cation, and its levels depend on how those are turned, so they aren't compared.", "r²SCAN+rVV10": -1.18, "r²SCAN": -1.064, "PBEsol": -1.058, "LDA": -1.414, "one-shot HSE06": -0.907}, {"member": "monoclinic (P2₁/c), (011)", "note": "Some of its molecules are on no cation, and its levels depend on how those are turned, so they aren't compared.", "r²SCAN+rVV10": -1.282, "r²SCAN": -1.155, "PBEsol": -1.152, "LDA": -1.511, "one-shot HSE06": -1.003}, {"member": "monoclinic (P2₁/c), (110)", "note": "Some of its molecules are on no cation, and its levels depend on how those are turned, so they aren't compared.", "r²SCAN+rVV10": -1.293, "r²SCAN": -1.159, "PBEsol": -1.144, "LDA": -1.493, "one-shot HSE06": -0.994}, {"member": "polar orthorhombic (Pca2₁), (011)", "note": "Its faces have over 11 μC/cm² of uncancelled charge. The bare film that its change counts from is only metastable, 0.35 J/m² over one that has left the phase, in r²SCAN+rVV10. Some of its molecules are on no cation, and its levels depend on how those are turned, so they aren't compared.", "r²SCAN+rVV10": -1.248, "r²SCAN": -1.115, "PBEsol": -1.126, "LDA": -1.499, "one-shot HSE06": -0.964}, {"member": "polar orthorhombic (Pca2₁), (101)", "note": "Its faces have over 11 μC/cm² of uncancelled charge. The bare film that its change counts from is only metastable, 0.21 J/m² over one that has left the phase, in r²SCAN+rVV10. Some of its molecules are on no cation, and its levels depend on how those are turned, so they aren't compared.", "r²SCAN+rVV10": -1.323, "r²SCAN": -1.192, "PBEsol": -1.191, "LDA": -1.551, "one-shot HSE06": -1.038}, {"member": "polar orthorhombic (Pca2₁), (110)", "note": "Some of its molecules are on no cation, and its levels depend on how those are turned, so they aren't compared.", "r²SCAN+rVV10": -1.341, "r²SCAN": -1.209, "PBEsol": -1.198, "LDA": -1.56, "one-shot HSE06": -1.05}, {"member": "tetragonal (P4₂/nmc), (100)", "note": "A film that we count as having left this phase is 0.02 J/m² lower in r²SCAN+rVV10. The bare film that its change counts from is only metastable, 0.30 J/m² over one that has left the phase, in r²SCAN+rVV10. Some of its molecules are on no cation, and its levels depend on how those are turned, so they aren't compared.", "r²SCAN+rVV10": -1.261, "r²SCAN": -1.124, "PBEsol": -1.141, "LDA": -1.539, "one-shot HSE06": -0.985}], "agreement": {"margin": 0.03, "all methods": {"on_each_member's_sign": {"agree": 7, "disagree": 0}, "on_each_pair's_order": {"agree": 11, "disagree": 1, "too_close_to_tell": 9}}, "r²SCAN against r²SCAN+rVV10": {"on_each_member's_sign": {"agree": 7, "disagree": 0}, "on_each_pair's_order": {"agree": 16, "disagree": 0, "too_close_to_tell": 5}, "mean_difference": 0.13, "mean_absolute_difference_as_percent_of_the_mean_size": 10.2, "mean_absolute_difference_in_changes_between_members_as_percent_of_their_mean_size": 11.9}, "PBEsol against r²SCAN+rVV10": {"on_each_member's_sign": {"agree": 7, "disagree": 0}, "on_each_pair's_order": {"agree": 13, "disagree": 0, "too_close_to_tell": 8}, "mean_difference": 0.131, "mean_absolute_difference_as_percent_of_the_mean_size": 10.3, "mean_absolute_difference_in_changes_between_members_as_percent_of_their_mean_size": 20.9}, "LDA against r²SCAN+rVV10": {"on_each_member's_sign": {"agree": 7, "disagree": 0}, "on_each_pair's_order": {"agree": 11, "disagree": 1, "too_close_to_tell": 9}, "mean_difference": -0.234, "mean_absolute_difference_as_percent_of_the_mean_size": 18.4, "mean_absolute_difference_in_changes_between_members_as_percent_of_their_mean_size": 45.7}, "one-shot HSE06 against r²SCAN+rVV10": {"on_each_member's_sign": {"agree": 7, "disagree": 0}, "on_each_pair's_order": {"agree": 14, "disagree": 0, "too_close_to_tell": 7}, "mean_difference": 0.284, "mean_absolute_difference_as_percent_of_the_mean_size": 22.3, "mean_absolute_difference_in_changes_between_members_as_percent_of_their_mean_size": 17.1}}}, {"quantity": "the mean surface stress, in N/m", "methods_and_checks": ["Single points, in VASP unless another code is named, on r²SCAN+rVV10 structures that the learned potential PET-MAD searched, at 0 K with static nuclei. One-shot HSE06 is HSE06's energy and levels on r²SCAN+rVV10's orbitals, without self-consistency. It hasn't been checked against measurements. A search with twice the effort, from another seed, found a lower form, by over 0.02 J/m², in 3 of 34 films with an ending or moved ions that keep their phase. The largest gain was 0.09 J/m², or 8% of their mean surface energy. The records give the forms so found, but a film with no such start may have missed as much."], "members": [{"member": "monoclinic (P2₁/c), (-101)", "note": "It lies on another cut of the crystal than the one that breaks the fewest bonds, on which it ended higher or left its phase. Its cut leaves part of a rumpled layer on each face, so each of its layers here joins parts of two. Like films may lie on either cut, and a difference between them can be mainly due to that. The bare film that its change counts from lies on another cut of the crystal, so that change includes rearranging the film from one cut to the other. Some of its molecules are on no cation, and its levels depend on how those are turned, so they aren't compared.", "r²SCAN+rVV10": -0.04}, {"member": "monoclinic (P2₁/c), (011)", "note": "Some of its molecules are on no cation, and its levels depend on how those are turned, so they aren't compared.", "r²SCAN+rVV10": -0.56}, {"member": "monoclinic (P2₁/c), (110)", "note": "Some of its molecules are on no cation, and its levels depend on how those are turned, so they aren't compared.", "r²SCAN+rVV10": -0.14}, {"member": "polar orthorhombic (Pca2₁), (011)", "note": "Its faces have over 11 μC/cm² of uncancelled charge. The bare film that its change counts from is only metastable, 0.35 J/m² over one that has left the phase, in r²SCAN+rVV10. Some of its molecules are on no cation, and its levels depend on how those are turned, so they aren't compared."}, {"member": "polar orthorhombic (Pca2₁), (101)", "note": "Its faces have over 11 μC/cm² of uncancelled charge. The bare film that its change counts from is only metastable, 0.21 J/m² over one that has left the phase, in r²SCAN+rVV10. Some of its molecules are on no cation, and its levels depend on how those are turned, so they aren't compared."}, {"member": "polar orthorhombic (Pca2₁), (110)", "note": "Some of its molecules are on no cation, and its levels depend on how those are turned, so they aren't compared.", "r²SCAN+rVV10": -1.17}, {"member": "tetragonal (P4₂/nmc), (100)", "note": "A film that we count as having left this phase is 0.02 J/m² lower in r²SCAN+rVV10. The bare film that its change counts from is only metastable, 0.30 J/m² over one that has left the phase, in r²SCAN+rVV10. Some of its molecules are on no cation, and its levels depend on how those are turned, so they aren't compared.", "r²SCAN+rVV10": -1.58}, {"member": "tetragonal (P4₂/nmc), (112)", "note": "A film that we count as having left this phase is 0.27 J/m² lower in r²SCAN+rVV10. Any faces with which it leaves its phase are passed over, so its faces needn't be those that it has at other thicknesses. Some of its molecules are on no cation, and its levels depend on how those are turned, so they aren't compared.", "r²SCAN+rVV10": -0.81}]}, {"quantity": "the polar shift in the film's middle, as a percentage of the crystal's", "methods_and_checks": ["Single points, in VASP unless another code is named, on r²SCAN+rVV10 structures that the learned potential PET-MAD searched, at 0 K with static nuclei. One-shot HSE06 is HSE06's energy and levels on r²SCAN+rVV10's orbitals, without self-consistency. It hasn't been checked against measurements. A search with twice the effort, from another seed, found a lower form, by over 0.02 J/m², in 3 of 34 films with an ending or moved ions that keep their phase. The largest gain was 0.09 J/m², or 8% of their mean surface energy. The records give the forms so found, but a film with no such start may have missed as much. With hydrogen on the faces, the levels depend on which of several nearly tied arrangements is lowest. In 33 of our first 94 watered films with several forms, those within 0.1 eV of each other differed by over 0.5 eV in the vacuum's step, and by up to 1.9 eV, or 30% of an ionisation energy."], "members": [{"member": "polar orthorhombic (Pca2₁), (011)", "note": "Its faces have over 11 μC/cm² of uncancelled charge. The bare film that its change counts from is only metastable, 0.35 J/m² over one that has left the phase, in r²SCAN+rVV10. Some of its molecules are on no cation, and its levels depend on how those are turned, so they aren't compared.", "r²SCAN+rVV10": 63.0}, {"member": "polar orthorhombic (Pca2₁), (101)", "note": "Its faces have over 11 μC/cm² of uncancelled charge. The bare film that its change counts from is only metastable, 0.21 J/m² over one that has left the phase, in r²SCAN+rVV10. Some of its molecules are on no cation, and its levels depend on how those are turned, so they aren't compared.", "r²SCAN+rVV10": 58.0}, {"member": "polar orthorhombic (Pca2₁), (110)", "note": "Some of its molecules are on no cation, and its levels depend on how those are turned, so they aren't compared.", "r²SCAN+rVV10": 96.0}]}]}